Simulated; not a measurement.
{"conductor": "TiSi2 (C49)", "space_group": "Cmcm (63)", "shape": "a free-standing (010) film with both faces ending in Si that, as cut, lies 1.99 Å above the next layer, of Ti", "atoms_in_the_bare_cut's_repeat": "Ti6Si14", "nominal_thickness_nm_at_r²SCAN's_lattice": 2.25, "series": ["The (010) films of TiSi2 (C49) with both faces ending in Si that, as cut, lies 1.99 Å above the next layer, of Ti"], "about": "The ballistic conductance counts the channels that are open along the current, with the atoms at rest. It's the most that this perfect periodic structure could pass, with ideal contacts, and isn't a resistivity: a real line conducts far less once it's longer than a mean free path, and roughness can scatter its surface's states most.", "method": "Plane-wave PAW DFT in VASP, in r²SCAN, PBEsol and RPBE, at 450 eV, with the datasets Si and Ti_pv, about 15 Å of vacuum and no dipole correction. The structure is r²SCAN's, and in PBEsol and RPBE it's scaled evenly to that method's own bulk volume, without being relaxed again. The self-consistent run, which gives the work function, has a Gaussian smearing of 0.06 eV, and k-points that span 60 Å or more. In its fixed potential we took the bands and their slopes at 547 k-points in r²SCAN, on a mesh that is 2 times as fine near the Fermi level. Our own script then continued each level linearly across its cell of that mesh, found the chemical potential at 300 K, and averaged the number of open channels over the electrons' energies. The bulk's values are calculated likewise, along the same direction. The nominal thickness is that of a layer that holds the conductor's atoms at the bulk's mean volume for an atom. The excess energy is at 0 K, over as much of the bulk crystal as its atoms make, with the rest as diamond Si. That is a lower bound, as the conductor may form a richer compound before it can stand beside that element. 1 fΩ m² is 10⁻¹⁵ Ω m², and one quantum is 77.5 µS.", "structure_found_by": "It's a flat cut through the crystal. It keeps r²SCAN's bulk lattice along its plane, in the shortest repeat. PBEsol relaxed all its atoms, both as cut and from a shaken start with no symmetry. The shaken one ended no lower, to within 7 meV, so r²SCAN then relaxed the other. Longer repeats and other packings weren't searched, so it needn't be the lowest form, and a real film might reconstruct or break up. r²SCAN's relaxation has 0.1 eV of smearing, and k-points that span 40 Å or more. With those it also tried a start with parallel moments and one with mixed signs. No moment of 0.1 μB stayed that lowers the cell by 3 meV, so the final runs start with no spin.", "tests": "Our sums gave free electrons' exact conductance within 1% in one, two and three dimensions, but they can miscount at a node or a small gap, usually upwards, unless the mesh there is very fine. Several metals' bulk conductances are within about 1% of those that a second code, our DFT code, gave by another method, and CoSi's and CuAl2's within 3%. A finer mesh moved most tested bulks' by at most about 1%. In seven films, of Cu, Ru, Mo, NiAl, MoP, CoSi and NbAs, a cutoff of 600 eV, 5 Å more vacuum, denser k-points or a finer mesh for the bands moved r²SCAN's conductance by at most 1.1%, its excess energy by 0.4% and its work function by 0.03 eV (0.7%). ", "lab_check": "The conductance hasn't been checked against measurements. The work functions missed our check, on 24 clean faces of ten elements, in films of 1.5 nm or more, against Derry, Kern and Worth's recommended values (as arXiv:1902.07811 quotes them). On average r²SCAN's were 0.28 eV (5.9%) off, PBEsol's 0.20 eV (4.2%) and RPBE's 0.41 eV (8.7%), mostly too low, where our mark was 5%. Their changes between faces were 38 to 43% off, against a mark of 35%, though about 89% had the right sign.", "results": {"r²SCAN": {"ballistic_conductance_along": {"[100]": {"in_quanta_of_2e2_over_h_per_nm_of_width": 13.0, "per_area_of_the_cross_section_per_fOhm_m2": 0.446, "the_bulk's_per_fOhm_m2": 0.362, "over_the_bulk's": 1.23, "quanta_with_the_chemical_potential_shifted_by_eV": {"-0.2": 13.2, "-0.1": 12.3, "+0.1": 12.2, "+0.2": 11.5}, "conductivity_over_the_bulk's_if_all_states_had_one_lifetime": 1.19}, "[001]": {"in_quanta_of_2e2_over_h_per_nm_of_width": 13.7, "per_area_of_the_cross_section_per_fOhm_m2": 0.47, "the_bulk's_per_fOhm_m2": 0.375, "over_the_bulk's": 1.25, "quanta_with_the_chemical_potential_shifted_by_eV": {"-0.2": 14.2, "-0.1": 13.4, "+0.1": 13.3, "+0.2": 12.9}, "conductivity_over_the_bulk's_if_all_states_had_one_lifetime": 1.16}}, "density_of_states_at_the_chemical_potential_per_eV_and_atom_of_the_conductor": 0.379, "the_bulk's_density_of_states": 0.249, "work_function_eV": 5.23, "excess_energy_eV_per_atom": 0.151, "excess_energy_per_nominal_surface_J_m2": 1.92}, "PBEsol": {"lengths_scaled_by": 0.994, "ballistic_conductance_along": {"[100]": {"in_quanta_of_2e2_over_h_per_nm_of_width": 13.0, "per_area_of_the_cross_section_per_fOhm_m2": 0.448, "the_bulk's_per_fOhm_m2": 0.378, "over_the_bulk's": 1.18, "quanta_with_the_chemical_potential_shifted_by_eV": {"-0.2": 13.6, "-0.1": 13.0, "+0.1": 12.2, "+0.2": 11.4}, "conductivity_over_the_bulk's_if_all_states_had_one_lifetime": 1.11}, "[001]": {"in_quanta_of_2e2_over_h_per_nm_of_width": 13.4, "per_area_of_the_cross_section_per_fOhm_m2": 0.464, "the_bulk's_per_fOhm_m2": 0.383, "over_the_bulk's": 1.21, "quanta_with_the_chemical_potential_shifted_by_eV": {"-0.2": 14.5, "-0.1": 13.6, "+0.1": 13.2, "+0.2": 12.9}, "conductivity_over_the_bulk's_if_all_states_had_one_lifetime": 1.07}}, "density_of_states_at_the_chemical_potential_per_eV_and_atom_of_the_conductor": 0.415, "the_bulk's_density_of_states": 0.263, "work_function_eV": 5.18, "excess_energy_eV_per_atom": 0.133, "excess_energy_per_nominal_surface_J_m2": 1.72}, "RPBE": {"lengths_scaled_by": 1.0098, "ballistic_conductance_along": {"[100]": {"in_quanta_of_2e2_over_h_per_nm_of_width": 12.8, "per_area_of_the_cross_section_per_fOhm_m2": 0.437, "the_bulk's_per_fOhm_m2": 0.357, "over_the_bulk's": 1.23, "quanta_with_the_chemical_potential_shifted_by_eV": {"-0.2": 13.6, "-0.1": 12.4, "+0.1": 12.2, "+0.2": 11.4}, "conductivity_over_the_bulk's_if_all_states_had_one_lifetime": 1.18}, "[001]": {"in_quanta_of_2e2_over_h_per_nm_of_width": 13.5, "per_area_of_the_cross_section_per_fOhm_m2": 0.458, "the_bulk's_per_fOhm_m2": 0.366, "over_the_bulk's": 1.25, "quanta_with_the_chemical_potential_shifted_by_eV": {"-0.2": 14.2, "-0.1": 13.7, "+0.1": 13.1, "+0.2": 12.8}, "conductivity_over_the_bulk's_if_all_states_had_one_lifetime": 1.16}}, "density_of_states_at_the_chemical_potential_per_eV_and_atom_of_the_conductor": 0.419, "the_bulk's_density_of_states": 0.27, "work_function_eV": 5.04, "excess_energy_eV_per_atom": 0.125, "excess_energy_per_nominal_surface_J_m2": 1.56}}, "agreement_on_the_conductance_per_area": {"[100]": {"range_across_methods_as_percent_of_their_mean": 2, "it_is": "above the bulk's in every method"}, "[001]": {"range_across_methods_as_percent_of_their_mean": 3, "it_is": "above the bulk's in every method"}}, "inside_the_film": {"about": "In r²SCAN. The shares of the conductance along [100] weigh each state by its projections on the atoms' spheres, which favour d orbitals.", "layers": 16, "spacings_of_the_top_layers_in_the_bulk_and_here_A": [[1.986, 2.108], [0.607, 0.449], [1.576, 1.639]], "percent_of_the_conductance_by_layer_from_the_top": [["Si2", 10.1], ["Ti", 14.3], ["Si", 1.2], ["Si", 0.9], ["Ti", 10.7], ["Si2", 2.0], ["Ti", 10.0], ["Si", 0.9], ["Si", 0.9], ["Ti", 10.0], ["Si2", 2.0], ["Ti", 10.7], ["Si", 0.9], ["Si", 1.2], ["Ti", 14.3], ["Si2", 10.1]]}, "structure_in_r²SCAN": {"repeat_A": [[3.5282, 0.0, 0.0], [0.0, 3.5662, 0.0]], "currents'_directions": {"[100]": [1.0, 0.0, 0.0], "[001]": [0.0, -1.0, 0.0]}, "atoms_A": [["Si", 1.764, -0.892, 7.402], ["Si", 3.528, -2.675, 7.476], ["Ti", 3.528, -0.892, 9.547], ["Si", 1.764, -2.675, 9.996], ["Si", 1.764, -0.892, 11.635], ["Ti", 3.528, -2.675, 12.297], ["Si", 3.528, -0.892, 14.263], ["Si", 1.764, -2.675, 14.274], ["Ti", 1.764, -0.892, 16.267], ["Si", 3.528, -2.675, 16.86], ["Si", 3.528, -0.892, 18.44], ["Ti", 1.764, -2.675, 19.033], ["Si", 1.764, -0.892, 21.026], ["Si", 3.528, -2.675, 21.037], ["Ti", 3.528, -0.892, 23.003], ["Si", 1.764, -2.675, 23.665], ["Si", 1.764, -0.892, 25.304], ["Ti", 3.528, -2.675, 25.753], ["Si", 3.528, -0.892, 27.824], ["Si", 1.764, -2.675, 27.898]]}, "run_times": ["r²SCAN relaxation of a bulk crystal, in VASP, 4 runs (2 to 6 atoms): 14 to 441 s each on 16 vCPUs (AMD EPYC, Intel Xeon).", "r²SCAN bands of a bulk crystal, in VASP (6 atoms): 3,177 s on 32 vCPUs (Intel Xeon).", "PBEsol relaxation of a bulk crystal, in VASP, 4 runs (2 to 6 atoms): 5 to 194 s each on 16 vCPUs (AMD EPYC, Intel Xeon).", "PBEsol bands of a bulk crystal, in VASP (6 atoms): 1,319 s on 32 vCPUs (Intel Xeon).", "RPBE relaxation of a bulk crystal, in VASP, 4 runs (2 to 6 atoms): 10 to 260 s each on 16 vCPUs (AMD EPYC, Intel Xeon).", "RPBE bands of a bulk crystal, in VASP (6 atoms): 2,417 s on 32 vCPUs (AMD EPYC).", "PBEsol relaxation of a film, in VASP, 2 runs (20 atoms): 416 to 838 s each on 16 vCPUs (AMD EPYC).", "r²SCAN relaxation of a film, in VASP (20 atoms): 1,295 s on 16 vCPUs (AMD EPYC).", "r²SCAN single point of a film, in VASP, 2 runs (20 atoms): 864 to 1,354 s each on 16 vCPUs (AMD EPYC).", "r²SCAN bands of a film, in VASP (20 atoms): 7,922 s on 16 vCPUs (Intel Xeon).", "r²SCAN single point of a bulk crystal, in VASP, 2 runs (2 to 6 atoms): 27 to 308 s each on 16 vCPUs (AMD EPYC).", "PBEsol bands of a film, in VASP (20 atoms): 910 s on 16 vCPUs (AMD EPYC).", "PBEsol single point of a bulk crystal, in VASP, 2 runs (2 to 6 atoms): 9 to 144 s each on 16 vCPUs (AMD EPYC, Intel Xeon).", "RPBE bands of a film, in VASP (20 atoms): 3,229 s on 16 vCPUs (AMD EPYC).", "RPBE single point of a bulk crystal, in VASP, 2 runs (2 to 6 atoms): 9 to 143 s each on 16 vCPUs (AMD EPYC, Intel Xeon)."]}